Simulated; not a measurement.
{"formula": "Ba8H2As4O", "space_group": "I4/mmm", "property": "spin–orbit splittings at the band edges", "method": {"name": "r²SCAN with spin–orbit coupling", "program": "dft", "known_error": "In our tests on 11 semiconductors with no atom heavier than tellurium, r²SCAN's split-off energies were typically 5% under the measured ones (in Carrier and Wei, arXiv:cond-mat/0403409), while its gaps are usually too narrow, and its spin splittings have had only one test against measurement (Sakano et al., arXiv:1205.3005)."}, "notes": ["The bands, and so the gap, were made self-consistent with spin–orbit coupling, with no atom moved.", "The crystal has an inversion, which with time reversal keeps every level twofold, so no band's spins are split.", "Coordinates of k are in the reciprocal axes of the conventional cell."], "caution": "The crystal's structure or ground state is in some doubt; see the notes after the results.", "structure": {"cell": {"a": 5.051, "c": 35.839}, "sites": [["Ba", "4c", 0, 0.5, 0], ["Ba", "4d", 0, 0.5, 0.25], ["Ba", "4e", 0, 0, 0.0862], ["Ba", "4e", 0, 0, 0.3432], ["H", "4e", 0, 0, 0.2718], ["As", "4e", 0, 0, 0.1799], ["As", "4e", 0, 0, 0.4341], ["O", "2a", 0, 0, 0]], "relaxed_in": "r²SCAN+rVV10", "starting_structure": "a calculated one, made by putting other elements into a structure from the Materials Project or the Crystallography Open Database and relaxing it with the learned potential PET-OMat"}, "values": {"r²SCAN_gap_without_the_coupling_eV": 0.96, "r²SCAN_gap_with_the_coupling_eV": 0.88, "valence_top_at": "zone-boundary point k = (0, 0, 1)", "conduction_bottom_at": "zone-boundary point k = (0, 0, 1)", "valence_spin_splitting_meV": 0, "valence_spin_splitting_coefficient_α_eV_Å": 0, "conduction_spin_splitting_meV": 0, "conduction_spin_splitting_coefficient_α_eV_Å": 0}, "ground_state": {"method": "r²SCAN+rVV10", "program": "dft", "energy_above_hull_meV_per_atom": 18, "magnetic_order": "none"}, "notes_on_the_results": {"notes": ["Without the coupling, neither edge is a threefold level that lies clear of the other bands, so no split-off energy is given.", "The remaining notes are on the crystal's structure and ground state.", "At its size, the gap in r²SCAN+rVV10 is typically 20 to 40% too narrow, by our tests, and can be under half the real one."]}, "run_times": {"this_property": ["r²SCAN single point, 2 runs (15 atoms): 13 s (25 k-points) and 31 s (128 k-points) on 4 vCPUs (Intel Xeon).", "r²SCAN single point with band energies (15 atoms, 49 k-points, bands at 44 k-points): 21 s on 16 vCPUs (Intel Xeon).", "r²SCAN single point with band energies (15 atoms, 49 k-points, bands at 3 k-points): 14 s on 4 vCPUs (Intel Xeon).", "r²SCAN+SOC single point with band energies (15 atoms, 49 k-points, with a search for the band edges over many further k-points): 30 s on 16 vCPUs (Intel Xeon).", "Together these used 17 vCPU-minutes."]}}